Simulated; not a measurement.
{"material": "amorphous C₃₃H₂₇Si₂₇N₁₃ at 2.168 g/cm³", "nominal_atomic_percent": {"C": 33.0, "H": 27.0, "N": 13.0, "Si": 27.0}, "how_its_cells_were_made": "Learned potentials (NEPs) cooled 6 melts of about 123 atoms (starting temperature 3600 to 4000 K) at 8 to 35 K/ps, at the stated density. Of several coolings of each, the amorphous one of lowest energy was annealed by the learned potential PET-MAD. The amorphous ones were 6 from NEP89. VASP, in r²SCAN+rVV10 without spin, then relaxed each glass's atoms at 0 K. Springs hindered gas molecules from forming while it was hot. The density is an input. So fast a quench leaves far more dangling bonds than a real film has, and the composition may really crystallise or unmix.", "cell": "Number 1 of 6. One cell's values scatter about the glass's.", "atoms_in_the_cell": {"C": 41, "H": 34, "N": 16, "Si": 34}, "structure": {"method": "A learned potential's quench, last relaxed in r²SCAN+rVV10 by our DFT code.", "cubic_cell_side_angstrom": 10.932, "positions_angstrom": {"C": [[4.62, 5.8, 1.51], [8.26, 5.38, 9.16], [0.6, 1.63, 5.14], [2.01, 6.94, 2.68], [8.34, 9.34, 7.73], [1.11, 4.58, 0.89], [0.59, 6.86, 10.83], [1.72, 1.36, 4.03], [9.54, 8.72, 7.97], [4.06, 8.88, 8.16], [7.7, 4.46, 8.09], [10.08, 7.45, 7.43], [3.31, 8.07, 0.17], [7.03, 4.98, 2.89], [1.49, 9.67, 1.27], [4.71, 6.0, 9.34], [0.39, 9.58, 5.41], [7.55, 6.13, 2.0], [6.2, 8.33, 10.49], [6.98, 8.71, 7.46], [4.05, 1.46, 0.99], [2.6, 4.45, 7.54], [2.41, 0.34, 7.24], [3.27, 1.38, 4.4], [5.45, 0.32, 6.54], [0.72, 4.86, 2.21], [0.33, 10.49, 1.61], [10.5, 10.58, 0.52], [1.8, 3.35, 7.52], [7.18, 1.84, 3.28], [8.55, 2.01, 3.56], [0.73, 3.31, 0.34], [4.41, 2.74, 0.24], [8.99, 4.53, 10.18], [0.02, 3.27, 10.16], [1.02, 6.06, 2.98], [9.13, 2.77, 2.35], [1.64, 5.7, 0.1], [5.92, 10.75, 9.7], [6.74, 9.78, 10.56], [9.92, 3.56, 9.42]], "H": [[7.22, 7.11, 2.37], [1.54, 0.39, 3.57], [6.99, 7.7, 10.08], [2.19, 7.78, 3.34], [9.55, 5.13, 10.9], [5.16, 6.75, 1.63], [6.88, 7.84, 8.12], [10.85, 6.9, 0.76], [3.77, 3.58, 0.53], [9.32, 6.81, 6.98], [7.78, 9.78, 10.25], [1.54, 1.41, 9.52], [8.95, 6.12, 8.76], [4.55, 7.74, 3.4], [10.29, 9.72, 5.05], [10.68, 6.87, 8.14], [2.95, 1.45, 1.14], [3.56, 2.39, 4.72], [8.27, 3.94, 10.76], [8.65, 6.17, 1.98], [2.01, 5.37, 10.06], [4.72, 3.53, 3.07], [0.07, 0.04, 2.54], [6.73, 10.13, 0.67], [6.82, 3.98, 8.55], [7.45, 5.94, 9.64], [7.24, 6.06, 0.96], [5.61, 1.34, 6.91], [1.57, 2.1, 3.23], [6.07, 7.98, 0.59], [9.52, 2.13, 1.55], [0.69, 2.44, 1.0], [1.02, 9.57, 4.52], [10.9, 6.66, 9.95]], "N": [[6.34, 9.27, 4.65], [8.32, 0.46, 5.72], [7.38, 6.47, 5.56], [6.19, 1.04, 3.76], [9.99, 10.33, 10.37], [0.84, 4.85, 5.51], [9.55, 5.16, 4.05], [2.06, 7.31, 6.42], [1.3, 9.36, 9.2], [9.72, 2.87, 6.42], [5.24, 4.66, 6.59], [3.57, 9.49, 5.28], [8.0, 1.57, 8.3], [4.85, 7.26, 5.88], [10.45, 0.31, 7.69], [4.32, 10.1, 2.65]], "Si": [[4.52, 7.81, 9.69], [2.97, 6.58, 1.15], [10.66, 9.93, 8.84], [0.5, 3.25, 6.15], [5.25, 5.16, 10.79], [4.46, 5.64, 5.34], [0.73, 0.21, 6.42], [4.45, 2.58, 9.2], [8.7, 0.22, 7.42], [7.89, 5.15, 4.52], [5.14, 4.97, 3.11], [2.41, 1.83, 8.39], [3.55, 8.23, 6.48], [4.68, 9.08, 3.99], [6.94, 4.94, 6.48], [0.04, 6.05, 4.55], [3.33, 9.63, 1.23], [6.48, 7.93, 5.81], [4.5, 0.89, 2.9], [5.6, 9.94, 7.96], [6.58, 1.53, 9.33], [4.38, 4.66, 8.16], [2.27, 5.59, 6.15], [8.9, 3.04, 7.92], [7.32, 3.29, 2.13], [1.52, 8.52, 10.77], [9.49, 1.66, 5.1], [6.69, 10.93, 5.16], [6.27, 3.11, 0.12], [3.67, 0.2, 5.86], [0.42, 7.84, 6.04], [2.78, 10.12, 8.7], [10.15, 4.15, 2.83], [4.16, 0.07, 10.53]]}}, "density": {"method": "It's an input.", "g_per_cm3": 2.17}, "pressure": {"method": "The static pressure at that density, in r²SCAN+rVV10 by our DFT code.", "known_error": "It was within 1.5 GPa of VASP's in 19 films. It depends on the quench, and isn't a prediction of a deposited film's stress.", "gpa": 0.2}, "thermal_conductivity": {"method": "Calculated by the harmonic theory of Allen and Feldman, in r²SCAN+rVV10 without spin, by our plane-wave PAW DFT code. That relaxed the cell's atoms again at its volume, to 0.003 eV/Å, and found its force constants by perturbation theory, at 500 eV and the k-point (¼, ¼, ¼). They were interpolated to 4×4×4 wavevectors, with the long-ranged forces of the Born charges. A mode's diffusivity sums its couplings to the others by the heat flux, and we gave that sum's delta function a Gaussian's standard deviation of 1.8 meV, which is four spacings of the lower half of the modes. The modes have Bose–Einstein statistics, and the structure is frozen at every temperature. Anharmonicity, the long free paths of sound waves, any electrons' heat and a film's interfaces are left out.", "known_error": "It failed its check, and can read far too low. For 17 films of silicon nitride, silicon and carbon at room temperature, it gave a median 0.7 of the measured value, and 0.4 to 1.0 for eight in ten. It told them apart no better than one constant does. Hydrogenated silicon came out at a third of the measured value, and a bulk diamond-like carbon at under a tenth. Three carbon films read 0.8 to 1.5 at room temperature, and 0.4 to 0.9 at 100 K.", "cautions": ["Some of these results are doubtful; see the notes after them."], "at_300_k_w_per_m_k": 0.838, "along_x_y_and_z_at_300_k_w_per_m_k": [0.924, 0.779, 0.812], "by_temperature_w_per_m_k": {"100 K": 0.361, "150 K": 0.545, "200 K": 0.677, "250 K": 0.771, "300 K": 0.838, "400 K": 0.924, "500 K": 0.974, "600 K": 1.0}, "notes_on_the_results": {"cautions": ["In this cell, halving or doubling the Gaussian changes the value at 100 K by 12%."]}}, "dielectric_response": {"method": "Perturbation theory in r²SCAN+rVV10 by our DFT code, on a shifted 2×2×2 mesh, with the ions' part from the harmonic modes at Γ. One soft mode can dominate that part in a cell.", "known_error": "These weren't checked against measurements, and defect levels in a quenched cell's gap can inflate them. In 16 cells the electronic constant was a median 7% above that of a method in VASP, and the static one 11%.", "electronic_dielectric_constant": 5.92, "static_dielectric_constant": 8.38, "mean_born_charges_e": {"C": -0.91, "H": -0.05, "N": -2.67, "Si": 2.41}}, "run_times": ["r²SCAN+rVV10 relaxation, perturbation theory with a field and Allen–Feldman sums in our DFT code (125 atoms): 729 s on 16 vCPUs (AMD EPYC)."]}